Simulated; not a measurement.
{"formula": "Ru2HfIn", "space_group": "Fm-3m", "property": "plasma frequency and Fermi velocity", "method": {"name": "r²SCAN", "program": "The DFT code and BoltzTraP2 26.3.1", "known_error": "In our tests on 28 metals, its plasma frequencies missed the measured ones by 13% in the median and were mostly too high, most of all in the magnets Fe and FeSn, at 1.7 and 2.6 times the measured."}, "notes": ["BoltzTraP2 interpolated the bands from 120 irreducible k-points. The sums over the Fermi surface are at 300 K, without spin–orbit coupling. The plasma frequency is Drude's, unscreened. All electrons are taken to have one mean free path λ, which isn't calculated. Correlations that make electrons heavier are left out."], "values": {"plasma_frequency_eV": 4.14, "rms_fermi_velocity_1e5_m_per_s": 3.39, "resistivity_times_mean_free_path_1e-16_ohm_m2": 10.5}, "structure": {"cell": {"a": 6.423}, "sites": [["Ru", "8c", 0.25, 0.25, 0.25], ["Hf", "4a", 0, 0, 0], ["In", "4b", 0.5, 0.5, 0.5]], "relaxed_in": "r²SCAN", "starting_structure": "a calculated one from the Alexandria database"}, "ground_state": {"method": "r²SCAN", "program": "dft", "energy_above_hull_meV_per_atom": 42, "magnetic_order": "none"}, "notes_on_the_results": {"notes": ["On their own k-mesh, these sums have 0.94 states per eV and atom at the Fermi level."]}, "run_times": {"this_property": ["r²SCAN single point with band energies, 3 runs (4 atoms, 9×9×9 k-mesh): from 7 s (bands at 47 k-points) to 12 s (bands at 320 k-points) on 4 vCPUs (AMD EPYC), summing to 27 s.", "BoltzTraP2, band interpolation and Boltzmann transport, 2 runs (4 atoms, 3 bands): 6 s (47 irreducible k-points) and 6 s (120 irreducible k-points) on 4 vCPUs (AMD EPYC).", "Together these used 2.6 vCPU-minutes."]}}